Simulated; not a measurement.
{"fragment": "Hdmap", "formula": "C5H13NO", "abbreviations": {"Hdmap": "1-dimethylamino-2-propanol, C5H13NO"}, "face": "Ni(111)", "about": "Part of a network of reactions for the thermal atomic layer deposition of Ni on itself. The slab was cut from the crystal at rev-vdW-DF2's lattice (a = 3.497 Å), and is 6.1 Å thick, with its lowest 50% of atoms held. It's a magnet in rev-vdW-DF2, with up to 0.7 μB on an atom, and the learned potentials that proposed its structures take no spin. In rev-vdW-DF2's tests of this slab with Cl, CO and an adatom, a finer k-mesh than the energies' moved an energy of adsorption by up to 0.01 eV (0.8%), a wider cell (where the site was the same) by 0.007 eV (0.4%), and more held layers by 0.01 eV (0.6%), where the percentages are of those energies' mean size. r²SCAN+rVV10 makes the clean slab a stronger magnet than rev-vdW-DF2 does (0.81 μB an atom against 0.65), and can stand apart on it: counted from CH₄ and H₂, it puts a C atom 0.48 eV higher, against at most 0.13 on the pure metals without spin.", "method": "Plane-wave PAW DFT. rev-vdW-DF2 made the structures and vibrations, from starts that learned potentials proposed, and r²SCAN+rVV10, optB88-vdW and RPBE are single points on those structures. optB88-vdW is close kin to rev-vdW-DF2, so their agreement shows little, and RPBE has no dispersion, so it binds large fragments too weakly. A star marks what is adsorbed. Each fragment is alone in its cell on a clean face, where a film that grows is crowded and rough. Energies are electronic, with no zero-point energy unless they say so. The slab is Ni64, with its lowest 32 atoms held, in a cell of 0.85 nm² by 25 Å, with a dipole correction. Its k-mesh is 2×2 shifted for structures and 3×3 shifted for energies, which are extrapolated from a Gaussian smearing of 0.2 eV. Each energy had a search for lower electronic states. rev-vdW-DF2's also tested for a magnet, and the other methods have spin only where it found one. Free molecules and solids were relaxed in rev-vdW-DF2 too, in cells and meshes of their own, and each method has one cutoff for them and the slab. Atoms count as bonded within 1.22 times the sum of their covalent radii plus 0.1 Å, and hollows of different stacking aren't told apart. Wavenumbers are with the slab held still, so by the reduced mass the stretch of a bond to one of its atoms is too low, by up to about half where that atom is much the lighter.", "search": "The learned potential PET-MAD relaxed 112 starts, which were made by docking it at random sites. It then tried 96 changes to the lowest. Another learned potential relaxed 144 more starts. DFT relaxed 5 of the proposed structures.", "known_errors": ["Against 9 binding energies of H, O and small molecules on Ru, Rh and Ir, derived from measurements, the mean absolute error was 0.33 eV (29% of the mean size) in rev-vdW-DF2, 0.49 (43%) in r²SCAN+rVV10, 0.33 (29%) in optB88-vdW and 0.29 (25%) in RPBE. In rev-vdW-DF2, all of them were too strong. RPBE's error is mostly that of NH₃ and two alkanes, which it binds too weakly or not at all. In rev-vdW-DF2, 7 differences between them of over 0.2 eV (0.61 on average) were 25% off, and 100% had the right sign. So rev-vdW-DF2 missed our pass mark (0.2 eV and 25%, with differences under 50% off and 85% right in sign). Trends between faces are barely tested. No measured case had a halogen, a precursor or a large ligand, or was on Mo or a compound.", "A random 75 early fragments were searched again, about three times as hard and from another seed. In rev-vdW-DF2 that found a state over 0.1 eV lower (3% of a mean formation energy) in 6 of them, by at most 0.8 eV. The larger ones among them had had about 50 to 65 starts on PET-MAD, where later ones have 112."], "adsorption_energy_eV": {"reaction": "Hdmap(g) → Hdmap*", "rev-vdW-DF2": -1.1, "r²SCAN+rVV10": -1.34, "optB88-vdW": -1.25, "RPBE": 0.4, "range": "1.74 eV, 170% of their mean size (0.24 eV without RPBE)", "signs": "differ, but only by RPBE's"}, "formation_energy_eV": {"reaction": "5 CH4(g) + H2O(g) + NH3(g) → Hdmap* + 6 H2(g)", "rev-vdW-DF2": 3.41, "r²SCAN+rVV10": 3.74, "optB88-vdW": 3.23, "RPBE": 6.03, "range": "2.80 eV, 68% of their mean size (0.51 eV without RPBE)", "signs": "agree"}, "desorption": {"about": "Whole, by detailed balance with an ideal gas, assuming that every collision sticks with no barrier, on 15 sites a nm². It may react sooner. The adsorbate's atoms vibrate harmonically on a rigid slab, with imaginary modes and those under 50 cm⁻¹ raised to that, which understates the entropy of what is loosely bound.", "°C": [200, 300, 400], "rev-vdW-DF2_zero_point_change_on_adsorbing_eV": -0.0, "free_energy_of_adsorption_at_10_Pa_eV": {"rev-vdW-DF2": [0.26, 0.54, 0.81], "r²SCAN+rVV10": [0.02, 0.3, 0.57], "optB88-vdW": [0.11, 0.39, 0.66]}, "log10_rate_constant_per_s": {"rev-vdW-DF2": [6.7, 8.6, 9.9], "r²SCAN+rVV10": [4.1, 6.5, 8.1], "optB88-vdW": [5.1, 7.3, 8.8], "range": [2.6, 2.1, 1.8]}, "unbound_at_this_structure_or_too_weakly_bound_for_a_rate_in": ["RPBE"]}, "in_rev-vdW-DF2": {"bonded": "N to 1 Ni", "bonds_to_the_slab_Å": {"N12–Ni(s)": [2.14]}, "own_bonds_Å": {"C1–C5": 1.52, "C5–O7": 1.43, "C5–C9": 1.52, "C9–N12": 1.5, "N12–C13": 1.49, "N12–C17": 1.49}, "bader_charge_e": 0.08, "bader_charges_e": {"C1": 0.01, "C5": 0.49, "O7": -1.05, "C9": 0.29, "N12": -0.91, "C13": 0.28, "C17": 0.28}, "work_function_eV": {"clean": 5.33, "with_it": 4.17}, "d_band_centre_of_the_bonded_atoms_when_clean_eV": -1.46, "moment_of_the_cell_μB": {"clean": 41.45, "with_it": 41.17}, "largest_move_of_a_slab_atom_Å": 0.29, "wavenumbers_cm-1": "45 59 67 77 110 145 182 206 224 259 278 310 326 339 355 438 453 500 518 805 843 880 921 970 990 1047 1061 1075 1094 1140 1151 1183 1207 1232 1291 1326 1350 1368 1381 1395 1401 1411 1420 1426 1427 1435 1437 2582 2871 2877 2893 2915 2946 2961 2964 2982 2985 3002 3034 3648", "poses_and_their_eV_above_it_on_the_structures_mesh": [["N to 1 Ni", 0.0], ["O to 1 Ni; N to 1 Ni", 0.03], ["O to 1 Ni; N to 1 Ni", 0.07]], "structure_Å": "C1 0.00 0.00 3.37; H2 -0.86 0.68 3.30; H3 0.38 0.03 4.40; H4 0.78 0.37 2.68; C5 -0.42 -1.41 3.00; H6 -0.78 -1.41 1.93; O7 -1.49 -1.87 3.83; H8 -2.28 -1.33 3.63; C9 0.74 -2.38 3.12; H10 1.64 -1.89 2.71; H11 0.91 -2.57 4.20; N12 0.63 -3.70 2.43; C13 1.84 -4.47 2.84; H14 1.82 -5.47 2.37; H15 1.84 -4.59 3.94; H16 2.75 -3.94 2.53; C17 -0.55 -4.46 2.91; H18 -1.48 -3.96 2.60; H19 -0.54 -4.52 4.01; H20 -0.52 -5.47 2.48; Ni(s) 0.61 -3.60 0.29"}, "run_times": ["a search for a fragment's poses with the learned potential PET-MAD (84 atoms): 535 s on 16 vCPUs (AMD EPYC).", "relaxations with a learned potential, and not DFT (84 atoms): 25 s on one shared H100.", "rev-vdW-DF2 relaxation of a slab, 6 runs (64 to 84 atoms): 78 to 462 s each on 16 vCPUs (AMD EPYC).", "rev-vdW-DF2 single point on a slab, with a search for lower electronic states, 4 runs (64 to 84 atoms): 123 to 323 s each on 16 vCPUs (AMD EPYC, Intel Xeon).", "r²SCAN+rVV10 single point on a slab, with a search for lower electronic states, 2 runs (64 to 84 atoms): 859 to 907 s each on 16 vCPUs (AMD EPYC, Intel Xeon).", "optB88-vdW single point on a slab, with a search for lower electronic states, 2 runs (64 to 84 atoms): 320 to 463 s each on 16 vCPUs (Intel Xeon).", "RPBE single point on a slab, with a search for lower electronic states, 2 runs (64 to 84 atoms): 187 to 272 s each on 16 vCPUs (Intel Xeon).", "rev-vdW-DF2 force constants of an adsorbate by finite differences in the DFT code, 4 runs (84 atoms): 580 to 1,538 s each on 16 vCPUs (AMD EPYC, Intel Xeon)."]}